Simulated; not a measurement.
{"formula": "C20H11ClN2O3", "space_group": "P-1", "property": "effective masses", "method": {"name": "r²SCAN+rVV10 without spin–orbit coupling or phonons, as the bare bands' conductivity masses, averaged over each edge's carriers at 300 K", "program": "The DFT code and BoltzTraP2 26.3.1"}, "notes": ["A carrier's mass is the harmonic mean over directions.", "The distance to the next band is the least at one k-point, among the states within 0.1 eV of the edge.", "A density-of-states mass gives the effective density of states at 300 K, and can lie under the conductivity mass where a band isn't parabolic.", "Values are capped at 50 mₑ. A heavier mass is only rough, and the interpolation's noise can make it far too light.", "Coordinates of k are in the reciprocal axes of the conventional cell."], "caution": "Some of these results are doubtful; see the notes after them.", "values": {"electron_mass_mₑ": 4.9, "electron_masses_by_direction_mₑ": {"at 7° from b": 2.1, "at 14° from the normal to the bc plane": 11, "at 5° from the normal to the ab plane": 24}, "electron_density_of_states_mass_mₑ": 4.6, "effective_density_of_conduction_states_at_300_K_per_cm3": 2.4e+20, "conduction_bottom_at": "zone-boundary point k = (0, 0.5, −0.5)", "distance_to_the_next_conduction_band_eV": 0.39, "hole_mass_mₑ": 16, "hole_masses_by_direction_mₑ": {"at 18° from a": 8.2, "at 12° from c": 19, "at 4° from the normal to the ac plane": "over 50"}, "hole_density_of_states_mass_mₑ": 8.9, "effective_density_of_valence_states_at_300_K_per_cm3": 6.7e+20, "valence_top_at": "zone-boundary point k = (0.5, 0, −0.5)", "distance_to_the_next_valence_band_eV": 0.04}, "structure": {"cell": {"a": 8.155, "b": 9.118, "c": 10.852, "alpha": 92.99, "beta": 95.35, "gamma": 112.23}, "sites": [["C", "2i", 0.0128, 0.2439, 0.1587], ["C", "2i", 0.01, 0.7355, 0.1893], ["C", "2i", 0.052, 0.2362, 0.0287], ["C", "2i", 0.0472, 0.7242, 0.067], ["C", "2i", 0.1271, 0.2171, 0.785], ["C", "2i", 0.1305, 0.7028, 0.8147], ["C", "2i", 0.1393, 0.8679, 0.5192], ["C", "2i", 0.164, 0.6906, 0.6821], ["C", "2i", 0.1899, 0.1903, 0.0022], ["C", "2i", 0.187, 0.6667, 0.0387], ["C", "2i", 0.1966, 0.007, 0.4607], ["C", "2i", 0.2285, 0.1821, 0.8808], ["C", "2i", 0.221, 0.6604, 0.9071], ["C", "2i", 0.2351, 0.8493, 0.6265], ["C", "2i", 0.2826, 0.598, 0.6708], ["C", "2i", 0.2974, 0.5443, 0.5514], ["C", "2i", 0.352, 0.1334, 0.5106], ["C", "2i", 0.3828, 0.576, 0.7718], ["C", "2i", 0.393, 0.9771, 0.6723], ["C", "2i", 0.4515, 0.1189, 0.6168], ["H", "2i", 0.0144, 0.7704, 0.4842], ["H", "2i", 0.033, 0.6241, 0.6288], ["H", "2i", 0.0891, 0.7062, 0.2625], ["H", "2i", 0.1206, 0.02, 0.3779], ["H", "2i", 0.1581, 0.2089, 0.6905], ["H", "2i", 0.2654, 0.1625, 0.0784], ["H", "2i", 0.3381, 0.1489, 0.8605], ["H", "2i", 0.3948, 0.2435, 0.4669], ["H", "2i", 0.4387, 0.5111, 0.1511], ["H", "2i", 0.4264, 0.784, 0.3435], ["H", "2i", 0.4325, 0.4874, 0.3083], ["O", "2i", 0.0961, 0.2072, 0.2428], ["O", "2i", 0.2701, 0.6224, 0.1181], ["O", "2i", 0.3536, 0.6083, 0.8905], ["N", "2i", 0.303, 0.5016, 0.4495], ["N", "2i", 0.4889, 0.4794, 0.2295], ["Cl", "2i", 0.4729, 0.0358, 0.1967]], "relaxed_in": "r²SCAN+rVV10", "starting_structure": "a measured one from the Crystallography Open Database"}, "ground_state": {"method": "r²SCAN+rVV10", "program": "dft", "energy_above_hull_meV_per_atom": 311, "magnetic_order": "none"}, "notes_on_the_results": {"notes": ["Holes, whose edge lies at the zone-boundary point k = (0.5, 0, −0.5): 8.20 mₑ at 18° from a, 19.0 at 12° from c and 54 at 4° from the normal to the ac plane, with a harmonic mean of 15.5. Their density-of-states mass, with all bands and valleys, is 8.92 mₑ. At the edge's own wavevector, the next band lies 0.24 eV lower. Among the states within 0.1 eV of the edge, that vertical distance falls to about 0.04 eV.", "The gap of these bands, 0.89 eV, is well under HSE06's with spin–orbit coupling, 1.66, so their edges may be other states than the real ones, or have other shapes.", "The remaining notes are on the crystal's structure and ground state.", "Its volume ends 7% smaller than in the measured structure from which it began. The calculation leaves out thermal and zero-point expansion.", "In our tests on crystals of molecules, so narrow a gap in r²SCAN+rVV10 was typically 25 to 40% narrower than HSE06's, which may itself be too narrow."], "on_the_method": {"known_error": "We have no test on crystals of molecules or on bands as narrow as its electrons' and holes', whose masses depend strongly on the functional, and whose real carriers often hop as small polarons."}}, "run_times": {"this_property": ["r²SCAN+rVV10 single point with band energies, 4 runs (74 atoms, 40 k-points): from 43 s (bands at 42 k-points) to 2.9 min (bands at 300 k-points) on 16 vCPUs (Intel Xeon), summing to 8.8 min.", "BoltzTraP2, band interpolation and Boltzmann transport (74 atoms, 4 bands, 302 irreducible k-points): 2 s on 4 vCPUs (AMD EPYC).", "Together these used 2.3 vCPU-hours."]}}